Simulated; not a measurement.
{"formula": "Na2LaBiSe4", "space_group": "P2/m", "property": "spin–orbit splittings at the band edges", "method": {"name": "r²SCAN with spin–orbit coupling", "program": "dft", "known_error": "In our tests on 11 semiconductors with no atom heavier than tellurium, r²SCAN's split-off energies were typically 5% under the measured ones (in Carrier and Wei, arXiv:cond-mat/0403409), while its gaps are usually too narrow, and its spin splittings have had only one test against measurement (Sakano et al., arXiv:1205.3005)."}, "notes": ["The bands, and so the gap, were made self-consistent with spin–orbit coupling, with no atom moved.", "The crystal has an inversion, which with time reversal keeps every level twofold, so no band's spins are split.", "Coordinates of k are in the reciprocal axes of the conventional cell.", "The remaining notes are on the crystal's structure and ground state.", "Without spin–orbit coupling, the gap in r²SCAN+rVV10 of a compound of Pb, Bi or Po can be far wider than the real one, as it is in PbTe and Bi₂Te₃.", "With spin–orbit coupling a gap in r²SCAN+rVV10 is usually too narrow, so it needn't be nearer the real one than the gap without."], "values": {"r²SCAN_gap_without_the_coupling_eV": 1.9, "r²SCAN_gap_with_the_coupling_eV": 1.49, "valence_top_at": "zone-boundary point k = (0, 0.5, 0)", "conduction_bottom_at": "zone-boundary point k = (0.5, 0, 0)", "valence_spin_splitting_meV": 0, "valence_spin_splitting_coefficient_α_eV_Å": 0, "conduction_spin_splitting_meV": 0, "conduction_spin_splitting_coefficient_α_eV_Å": 0}, "structure": {"cell": {"a": 7.382, "b": 4.268, "c": 7.337, "beta": 109.63}, "sites": [["Na", "1a", 0, 0, 0], ["Na", "1e", 0.5, 0.5, 0], ["La", "1f", 0, 0.5, 0.5], ["Bi", "1g", 0.5, 0, 0.5], ["Se", "2m", 0.2526, 0, 0.743], ["Se", "2n", 0.2573, 0.5, 0.2573]], "relaxed_in": "r²SCAN+rVV10", "starting_structure": "a calculated one from the Alexandria database"}, "ground_state": {"method": "r²SCAN+rVV10", "program": "dft", "energy_above_hull_meV_per_atom": 4, "magnetic_order": "none"}, "notes_on_the_results": {"notes": ["Without the coupling, neither edge is a threefold level that lies clear of the other bands, so no split-off energy is given."]}, "run_times": {"this_property": ["r²SCAN single point, 2 runs (8 atoms): 8 s (48 k-points) and 18 s (168 k-points) on 4 vCPUs (Intel Xeon).", "r²SCAN single point with band energies, 2 runs (8 atoms, 48 k-points): 13 s (bands at 45 k-points) and 36 s (bands at 113 k-points) on 4 vCPUs (Intel Xeon).", "r²SCAN+SOC single point with band energies (8 atoms, 48 k-points, with a search for the band edges over many further k-points): 8 s on 16 vCPUs (AMD EPYC).", "Together these used 7.1 vCPU-minutes."]}}